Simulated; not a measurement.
{"material": "amorphous B₀.₅Ga₀.₅O₀.₉₁N₀.₃₉ on Ge", "family": "amorphous insulators on silicon, germanium and other cubic channels", "design": {"channel": "Ge", "host": "B", "guest": "Ga", "share": 0.5, "nitrogen": 0.3}, "what": "one periodic stack of amorphous B₀.₅Ga₀.₅O₀.₉₁N₀.₃₉ and Ge(001), with two interfaces", "formula": "Ga36B36Ge88N32O76", "method": "A stack is periodic, with two abrupt interfaces on Ge(001), and has no native oxide, interlayer, hydrogen or fixed charge. The insulator has just enough extra anions to take the electrons of the faces' cut bonds. The insulator was melted and quenched between the faces by the learned potential PET-MAD, with every mass set to 25 u, under restraints that keep the channel whole, its back bonds free of anions, the anions apart and the film unpolarised. Then r²SCAN relaxed it for up to about eight steps at one k-point, with the channel's inner planes held, and lined up the two sides by the potentials at their atoms. The insulator's edges are medians over 6 cells of the glass alone, which PET-MAD quenched and r²SCAN relaxed. They are from PBE0 with 1/ε∞ of exact exchange, in one snapshot of PET-MAD's zero-point and 300 K vibrations. The channel's edges are HSE06's at r²SCAN's lattice, with the valence edge raised as spin–orbit coupling raises r²SCAN's. The code is our DFT code, but for the channel's lattice and spin–orbit shift and the glass's ε∞, which are VASP's.", "check_against_measurements": {"summary": "This method failed its check, against internal photoemission from one group on 12 channels and photoemission from seven groups on silicon. Between channels, a change in the insulator's conduction edge over the channel's valence edge was 0.68 eV off (root mean square), where 0.5 was allowed and predicting no change gives 0.70. A change of insulator was 0.69 eV off for electrons, against 0.64, and 0.87 for holes, against 0.92. Without silica, both were about twice as far off as predicting no change. Against internal photoemission, the conduction edges of insulators other than silica lay 0.5 eV too low on silicon, on average, and 0.5 eV too high on germanium. Barriers for holes were 0.7 eV too high on average, and Al₂O₃'s and HfO₂'s on silicon 0.9 to 2.3 eV too high. Nine of the alloy channels weren't compared, SiGe among them. The channel's gap, which the barrier for electrons subtracts, is unchecked, as are the density, the permittivity and the bonds.", "properties": {}}, "caveats": ["The potential feels no long-range field, and it sets where the ions near the interface end up, and so the interface's dipole. Melting eight pairs again in r²SCAN moved their mean barriers by up to 0.7 eV, and the standard errors leave that out.", "A stack has a gap if r²SCAN gives it over 0.3 eV at its one k-point. The others are averaged in, and the mean is unsound if they are the majority.", "By our own rule, a cell is partly crystallised if its cations' strongest Bragg peak is over half a perfect crystal's. Glassy ones have 0.15 to 0.4 of it, and some lie between.", "The hybrid's gaps of these glasses can miss those of real films by about 2 eV either way. Silica's is 9.9 eV against a measured 8.9 (Afanas'ev and Stesmans, 2000)."], "this_stack": {"electron_barrier_ev": 2.688, "hole_barrier_ev": 2.152, "r2scan_gap_at_one_k_point_ev": 0.033}, "mean_of_all_stacks": {"electron_barrier_ev": 2.144, "hole_barrier_ev": 2.695, "percent_with_a_gap": 50.0}, "partly_crystallised": false, "strongest_bragg_peak_of_the_cations": 0.133, "mean_atom_of_the_channel_faces": {"bonds_to_insulator_anions": 1.812, "bonds_to_insulator_cations": 0.125, "bonds_along_the_face": 0.125, "share_with_under_four_bonds": 0.062}, "largest_force_left_ev_angstrom": 0.128, "quench_ps": 14.1, "structure_from_learned_potential": {"lattice_angstrom": [[11.361, 0.0, 0.0], [0.0, 11.361, 0.0], [0.0, 0.0, 35.008]], "sites_fractional": [["Ge", 0.0075, 0.0024, 0.403], ["Ge", 0.2147, 0.2247, 0.4031], ["Ge", 0.9882, 0.5094, 0.4151], ["Ge", 0.3101, 0.7861, 0.3983], ["Ge", 0.5024, 0.0029, 0.3988], ["Ge", 0.7167, 0.2189, 0.4063], ["Ge", 0.4953, 0.5066, 0.4089], ["Ge", 0.7837, 0.8083, 0.4069], ["Ge", 0.1175, 0.3901, 0.3697], ["Ge", 0.3679, 0.127, 0.363], ["Ge", 0.1386, 0.8774, 0.3651], ["Ge", 0.3897, 0.6267, 0.3608], ["Ge", 0.6254, 0.3777, 0.368], ["Ge", 0.8802, 0.1339, 0.3668], ["Ge", 0.6368, 0.8889, 0.361], ["Ge", 0.8722, 0.6328, 0.3706], ["Ge", 0.0035, 0.2601, 0.3263], ["Ge", 0.2494, 0.0019, 0.3225], ["Ge", 0.0024, 0.7495, 0.3271], ["Ge", 0.2511, 0.5021, 0.3258], ["Ge", 0.4999, 0.2555, 0.3255], ["Ge", 0.7614, 0.011, 0.3229], ["Ge", 0.5121, 0.7549, 0.3229], ["Ge", 0.7508, 0.5043, 0.3272], ["Ge", 0.125, 0.125, 0.284], ["Ge", 0.375, 0.375, 0.284], ["Ge", 0.125, 0.625, 0.284], ["Ge", 0.375, 0.875, 0.284], ["Ge", 0.625, 0.125, 0.284], ["Ge", 0.875, 0.375, 0.284], ["Ge", 0.625, 0.625, 0.284], ["Ge", 0.875, 0.875, 0.284], ["Ge", 0.0, 0.0, 0.2434], ["Ge", 0.25, 0.25, 0.2434], ["Ge", 0.0, 0.5, 0.2434], ["Ge", 0.25, 0.75, 0.2434], ["Ge", 0.5, 0.0, 0.2434], ["Ge", 0.75, 0.25, 0.2434], ["Ge", 0.5, 0.5, 0.2434], ["Ge", 0.75, 0.75, 0.2434], ["Ge", 0.125, 0.375, 0.2028], ["Ge", 0.375, 0.125, 0.2028], ["Ge", 0.125, 0.875, 0.2028], ["Ge", 0.375, 0.625, 0.2028], ["Ge", 0.625, 0.375, 0.2028], ["Ge", 0.875, 0.125, 0.2028], ["Ge", 0.625, 0.875, 0.2028], ["Ge", 0.875, 0.625, 0.2028], ["Ge", 0.0, 0.25, 0.1623], ["Ge", 0.25, 0.0, 0.1623], ["Ge", 0.0, 0.75, 0.1623], ["Ge", 0.25, 0.5, 0.1623], ["Ge", 0.5, 0.25, 0.1623], ["Ge", 0.75, 0.0, 0.1623], ["Ge", 0.5, 0.75, 0.1623], ["Ge", 0.75, 0.5, 0.1623], ["Ge", 0.125, 0.125, 0.1217], ["Ge", 0.375, 0.375, 0.1217], ["Ge", 0.125, 0.625, 0.1217], ["Ge", 0.375, 0.875, 0.1217], ["Ge", 0.625, 0.125, 0.1217], ["Ge", 0.875, 0.375, 0.1217], ["Ge", 0.625, 0.625, 0.1217], ["Ge", 0.875, 0.875, 0.1217], ["Ge", 0.0097, 0.9925, 0.0796], ["Ge", 0.247, 0.2481, 0.0814], ["Ge", 0.9914, 0.5079, 0.0829], ["Ge", 0.2577, 0.7458, 0.081], ["Ge", 0.5006, 0.0034, 0.0808], ["Ge", 0.7534, 0.2456, 0.0796], ["Ge", 0.5065, 0.4996, 0.0801], ["Ge", 0.7486, 0.7552, 0.0774], ["Ge", 0.1282, 0.3921, 0.0463], ["Ge", 0.3601, 0.1117, 0.0403], ["Ge", 0.1352, 0.8622, 0.0378], ["Ge", 0.3956, 0.6372, 0.0388], ["Ge", 0.6265, 0.3704, 0.0384], ["Ge", 0.8921, 0.1252, 0.0405], ["Ge", 0.6374, 0.9011, 0.0366], ["Ge", 0.8761, 0.625, 0.0369], ["Ge", 0.9962, 0.2869, 0.0054], ["Ge", 0.2945, 0.9436, 0.9956], ["Ge", 0.06, 0.6849, 0.0032], ["Ge", 0.2707, 0.4923, 0.0058], ["Ge", 0.4682, 0.2622, 0.0061], ["Ge", 0.762, 0.0407, 0.9895], ["Ge", 0.4817, 0.8119, 0.9981], ["Ge", 0.766, 0.4791, 0.996], ["N", 0.191, 0.0321, 0.8478], ["O", 0.4947, 0.2193, 0.7137], ["B", 0.4735, 0.8315, 0.6097], ["O", 0.3585, 0.3639, 0.9902], ["B", 0.0325, 0.7709, 0.9232], ["Ga", 0.9006, 0.8362, 0.8555], ["O", 0.7462, 0.5492, 0.6754], ["N", 0.8701, 0.3615, 0.9812], ["B", 0.5752, 0.2026, 0.452], ["Ga", 0.7702, 0.6707, 0.547], ["Ga", 0.7712, 0.1344, 0.6579], ["N", 0.3782, 0.567, 0.631], ["O", 0.5971, 0.8673, 0.8873], ["Ga", 0.6479, 0.9402, 0.5492], ["O", 0.4115, 0.5692, 0.6991], ["N", 0.8012, 0.7213, 0.8328], ["O", 0.015, 0.4255, 0.5821], ["B", 0.4794, 0.2937, 0.8114], ["B", 0.1255, 0.7323, 0.8115], ["B", 0.4869, 0.6824, 0.8794], ["Ga", 0.485, 0.6921, 0.5398], ["Ga", 0.3635, 0.4488, 0.9324], ["N", 0.6151, 0.4108, 0.6041], ["O", 0.0829, 0.225, 0.9675], ["O", 0.5098, 0.5007, 0.948], ["B", 0.7815, 0.4226, 0.8287], ["B", 0.0645, 0.652, 0.7386], ["O", 0.4636, 0.7934, 0.7786], ["B", 0.4632, 0.2371, 0.6749], ["O", 0.1053, 0.2233, 0.5222], ["O", 0.0017, 0.7327, 0.9599], ["O", 0.0482, 0.7544, 0.5245], ["N", 0.8064, 0.9801, 0.9449], ["N", 0.2803, 0.9513, 0.9444], ["Ga", 0.1317, 0.8984, 0.496], ["Ga", 0.4848, 0.4457, 0.6322], ["Ga", 0.7892, 0.0985, 0.9011], ["B", 0.6017, 0.5638, 0.9361], ["Ga", 0.9661, 0.1248, 0.5278], ["O", 0.2526, 0.4135, 0.5316], ["O", 0.6715, 0.2775, 0.4537], ["B", 0.4117, 0.5152, 0.7347], ["B", 0.7599, 0.6442, 0.6582], ["B", 0.9475, 0.4991, 0.5609], ["O", 0.46, 0.4065, 0.5291], ["N", 0.6905, 0.0098, 0.6785], ["B", 0.832, 0.8644, 0.9299], ["O", 0.1591, 0.6861, 0.5794], ["O", 0.483, 0.4237, 0.7396], ["Ga", 0.2214, 0.0376, 0.9035], ["Ga", 0.4869, 0.1945, 0.887], ["O", 0.2234, 0.8451, 0.5372], ["Ga", 0.8675, 0.3775, 0.4906], ["B", 0.2995, 0.9399, 0.7068], ["N", 0.069, 0.6487, 0.7799], ["O", 0.4017, 0.4033, 0.4344], ["B", 0.3397, 0.5934, 0.6689], ["O", 0.4688, 0.1468, 0.65], ["O", 0.2666, 0.2582, 0.4535], ["O", 0.8854, 0.0698, 0.6267], ["O", 0.4669, 0.2254, 0.4677], ["N", 0.8961, 0.2003, 0.9337], ["Ga", 0.5234, 0.0131, 0.6722], ["Ga", 0.41, 0.1188, 0.7517], ["O", 0.1599, 0.8552, 0.8049], ["B", 0.0001, 0.4458, 0.7338], ["Ga", 0.0402, 0.1275, 0.8518], ["O", 0.7108, 0.5483, 0.9536], ["O", 0.3776, 0.3127, 0.9033], ["O", 0.4264, 0.3452, 0.6655], ["Ga", 0.7711, 0.3891, 0.6934], ["O", 0.7688, 0.7424, 0.6408], ["O", 0.2946, 0.8286, 0.6922], ["B", 0.5444, 0.3159, 0.7406], ["N", 0.7144, 0.1972, 0.9757], ["O", 0.241, 0.5248, 0.9585], ["Ga", 0.3513, 0.0648, 0.8313], ["B", 0.9804, 0.1384, 0.7701], ["O", 0.509, 0.005, 0.5412], ["O", 0.87, 0.5829, 0.5744], ["O", 0.1214, 0.8193, 0.4515], ["N", 0.8534, 0.2352, 0.5178], ["O", 0.8936, 0.909, 0.4243], ["B", 0.6267, 0.7875, 0.9211], ["O", 0.3955, 0.036, 0.8867], ["N", 0.5992, 0.1089, 0.4248], ["O", 0.9171, 0.015, 0.5613], ["O", 0.1393, 0.742, 0.9087], ["O", 0.0994, 0.4086, 0.7538], ["N", 0.854, 0.1328, 0.7714], ["O", 0.2756, 0.0083, 0.4925], ["O", 0.3884, 0.7494, 0.8897], ["Ga", 0.5962, 0.4444, 0.5528], ["B", 0.3853, 0.3012, 0.4535], ["O", 0.6696, 0.3291, 0.7332], ["Ga", 0.1857, 0.5227, 0.7943], ["Ga", 0.6982, 0.8919, 0.6422], ["Ga", 0.9246, 0.6258, 0.8135], ["O", 0.7188, 0.4741, 0.8572], ["B", 0.0203, 0.1924, 0.9353], ["O", 0.0454, 0.106, 0.7391], ["B", 0.7015, 0.3217, 0.6131], ["Ga", 0.3408, 0.3841, 0.8535], ["O", 0.5076, 0.6489, 0.8428], ["O", 0.0911, 0.1452, 0.9056], ["O", 0.7295, 0.3926, 0.5283], ["B", 0.491, 0.8975, 0.7956], ["Ga", 0.1776, 0.1361, 0.4827], ["O", 0.6949, 0.8052, 0.4545], ["B", 0.1443, 0.7031, 0.4437], ["O", 0.749, 0.2556, 0.5815], ["O", 0.5176, 0.2492, 0.7762], ["Ga", 0.1749, 0.2835, 0.7821], ["O", 0.5857, 0.9045, 0.8211], ["N", 0.0558, 0.6133, 0.4481], ["O", 0.2306, 0.6442, 0.6734], ["N", 0.4233, 0.0015, 0.7891], ["O", 0.8936, 0.4092, 0.4401], ["B", 0.6179, 0.1886, 0.9478], ["N", 0.7554, 0.982, 0.8566], ["O", 0.3206, 0.5221, 0.8862], ["N", 0.9401, 0.8436, 0.9077], ["N", 0.6349, 0.1717, 0.9085], ["O", 0.1193, 0.7451, 0.7202], ["B", 0.8538, 0.022, 0.5935], ["N", 0.724, 0.8179, 0.5261], ["N", 0.2092, 0.3845, 0.8216], ["O", 0.5035, 0.1935, 0.9622], ["O", 0.5441, 0.6096, 0.4432], ["O", 0.882, 0.4715, 0.8124], ["O", 0.0335, 0.7239, 0.8408], ["Ga", 0.1016, 0.3794, 0.5389], ["B", 0.7755, 0.2875, 0.5446], ["Ga", 0.3801, 0.9239, 0.5236], ["O", 0.3433, 0.5639, 0.764], ["O", 0.887, 0.1666, 0.86], ["N", 0.2514, 0.1706, 0.7528], ["O", 0.8212, 0.673, 0.491], ["B", 0.1679, 0.0934, 0.7362], ["O", 0.6189, 0.6077, 0.5466], ["B", 0.7488, 0.773, 0.4891], ["Ga", 0.8075, 0.0917, 0.82], ["Ga", 0.3086, 0.6529, 0.5934], ["N", 0.5914, 0.6589, 0.9053], ["N", 0.7418, 0.2928, 0.651], ["B", 0.1451, 0.7563, 0.5494], ["Ga", 0.6914, 0.6299, 0.8581], ["N", 0.9725, 0.4831, 0.5186], ["O", 0.2553, 0.6757, 0.4311], ["O", 0.3627, 0.5847, 0.545], ["N", 0.4223, 0.2124, 0.8377], ["Ga", 0.241, 0.6627, 0.8789], ["Ga", 0.52, 0.7661, 0.4512], ["B", 0.1196, 0.9417, 0.8273], ["O", 0.117, 0.117, 0.4273], ["N", 0.8957, 0.3777, 0.7277], ["Ga", 0.9846, 0.6311, 0.4952], ["N", 0.5334, 0.8313, 0.9501], ["O", 0.7389, 0.9624, 0.5929], ["Ga", 0.8068, 0.2946, 0.7653], ["Ga", 0.4209, 0.8967, 0.917], ["O", 0.4583, 0.7914, 0.4996], ["O", 0.9993, 0.9623, 0.8332], ["O", 0.4076, 0.9955, 0.7098], ["O", 0.0417, 0.0303, 0.4916], ["Ga", 0.3907, 0.6747, 0.8027], ["B", 0.2116, 0.7413, 0.6959], ["B", 0.3577, 0.4643, 0.5349], ["N", 0.2375, 0.6631, 0.825], ["N", 0.5311, 0.8765, 0.6384], ["B", 0.6459, 0.9173, 0.8542], ["O", 0.7473, 0.7792, 0.9307], ["O", 0.0463, 0.1881, 0.8008], ["N", 0.4296, 0.8726, 0.4223], ["N", 0.4175, 0.7848, 0.5795], ["O", 0.1978, 0.9945, 0.7154], ["B", 0.8247, 0.2547, 0.9615], ["O", 0.7439, 0.3186, 0.8129], ["O", 0.01, 0.562, 0.7192], ["O", 0.4757, 0.4074, 0.8219]]}, "structure_after_r2scan": {"lattice_angstrom": [[11.361, 0.0, 0.0], [0.0, 11.361, 0.0], [0.0, 0.0, 35.008]], "sites_fractional": [["Ge", 0.0051, 0.9906, 0.4022], ["Ge", 0.2106, 0.2117, 0.4041], ["Ge", 0.9849, 0.4922, 0.414], ["Ge", 0.3059, 0.7757, 0.3981], ["Ge", 0.5008, 0.9931, 0.3989], ["Ge", 0.7157, 0.2096, 0.4036], ["Ge", 0.49, 0.494, 0.408], ["Ge", 0.7805, 0.7985, 0.4061], ["Ge", 0.1174, 0.3794, 0.3701], ["Ge", 0.3657, 0.1193, 0.3642], ["Ge", 0.139, 0.8704, 0.3648], ["Ge", 0.3872, 0.6187, 0.3606], ["Ge", 0.6235, 0.3709, 0.3674], ["Ge", 0.8808, 0.1258, 0.3663], ["Ge", 0.6356, 0.8826, 0.3608], ["Ge", 0.8725, 0.6235, 0.3708], ["Ge", 0.0011, 0.2555, 0.3256], ["Ge", 0.2471, 0.9992, 0.3222], ["Ge", 0.9998, 0.7457, 0.3268], ["Ge", 0.248, 0.4971, 0.3252], ["Ge", 0.4957, 0.251, 0.3255], ["Ge", 0.7585, 0.0069, 0.3226], ["Ge", 0.5092, 0.7503, 0.3228], ["Ge", 0.7477, 0.5014, 0.3265], ["Ge", 0.125, 0.125, 0.284], ["Ge", 0.375, 0.375, 0.284], ["Ge", 0.125, 0.625, 0.284], ["Ge", 0.375, 0.875, 0.284], ["Ge", 0.625, 0.125, 0.284], ["Ge", 0.875, 0.375, 0.284], ["Ge", 0.625, 0.625, 0.284], ["Ge", 0.875, 0.875, 0.284], ["Ge", 0.0, 0.0, 0.2434], ["Ge", 0.25, 0.25, 0.2434], ["Ge", 0.0, 0.5, 0.2434], ["Ge", 0.25, 0.75, 0.2434], ["Ge", 0.5, 0.0, 0.2434], ["Ge", 0.75, 0.25, 0.2434], ["Ge", 0.5, 0.5, 0.2434], ["Ge", 0.75, 0.75, 0.2434], ["Ge", 0.125, 0.375, 0.2028], ["Ge", 0.375, 0.125, 0.2028], ["Ge", 0.125, 0.875, 0.2028], ["Ge", 0.375, 0.625, 0.2028], ["Ge", 0.625, 0.375, 0.2028], ["Ge", 0.875, 0.125, 0.2028], ["Ge", 0.625, 0.875, 0.2028], ["Ge", 0.875, 0.625, 0.2028], ["Ge", 0.0, 0.25, 0.1623], ["Ge", 0.25, 0.0, 0.1623], ["Ge", 0.0, 0.75, 0.1623], ["Ge", 0.25, 0.5, 0.1623], ["Ge", 0.5, 0.25, 0.1623], ["Ge", 0.75, 0.0, 0.1623], ["Ge", 0.5, 0.75, 0.1623], ["Ge", 0.75, 0.5, 0.1623], ["Ge", 0.125, 0.125, 0.1217], ["Ge", 0.375, 0.375, 0.1217], ["Ge", 0.125, 0.625, 0.1217], ["Ge", 0.375, 0.875, 0.1217], ["Ge", 0.625, 0.125, 0.1217], ["Ge", 0.875, 0.375, 0.1217], ["Ge", 0.625, 0.625, 0.1217], ["Ge", 0.875, 0.875, 0.1217], ["Ge", 0.004, 0.9971, 0.0808], ["Ge", 0.245, 0.249, 0.0814], ["Ge", 0.9934, 0.5063, 0.0828], ["Ge", 0.2553, 0.7435, 0.0808], ["Ge", 0.4996, 0.0031, 0.0815], ["Ge", 0.7515, 0.2463, 0.08], ["Ge", 0.5037, 0.5012, 0.0803], ["Ge", 0.7446, 0.7569, 0.0789], ["Ge", 0.1249, 0.3892, 0.0444], ["Ge", 0.3583, 0.111, 0.0413], ["Ge", 0.1379, 0.8767, 0.0397], ["Ge", 0.3923, 0.6354, 0.038], ["Ge", 0.6206, 0.3689, 0.0393], ["Ge", 0.8873, 0.1255, 0.0405], ["Ge", 0.6315, 0.8975, 0.0373], ["Ge", 0.8585, 0.6135, 0.0393], ["Ge", 0.9895, 0.2834, 0.0049], ["Ge", 0.2951, 0.9454, 0.9964], ["Ge", 0.0061, 0.7351, 0.0091], ["Ge", 0.2719, 0.487, 0.0051], ["Ge", 0.466, 0.2579, 0.0065], ["Ge", 0.7553, 0.0356, 0.9924], ["Ge", 0.4763, 0.8093, 0.9991], ["Ge", 0.7563, 0.4701, 0.9956], ["N", 0.1748, 0.0179, 0.8496], ["O", 0.4719, 0.2033, 0.7116], ["B", 0.4572, 0.8173, 0.6081], ["O", 0.354, 0.3566, 0.9898], ["B", 0.0287, 0.7598, 0.9248], ["Ga", 0.8872, 0.8236, 0.8585], ["O", 0.7095, 0.5292, 0.676], ["N", 0.8613, 0.3551, 0.9805], ["B", 0.5782, 0.1947, 0.4507], ["Ga", 0.7596, 0.6479, 0.5447], ["Ga", 0.7527, 0.1182, 0.6569], ["N", 0.3713, 0.5595, 0.632], ["O", 0.5834, 0.8524, 0.8868], ["Ga", 0.6415, 0.9194, 0.5481], ["O", 0.4064, 0.5529, 0.6997], ["N", 0.7887, 0.7062, 0.8361], ["O", 0.0088, 0.4079, 0.5797], ["B", 0.471, 0.2681, 0.8102], ["B", 0.1113, 0.7181, 0.8135], ["B", 0.4746, 0.6701, 0.8805], ["Ga", 0.4746, 0.6708, 0.5388], ["Ga", 0.3559, 0.4313, 0.9317], ["N", 0.5968, 0.3884, 0.602], ["O", 0.075, 0.219, 0.9671], ["O", 0.5062, 0.476, 0.9453], ["B", 0.7652, 0.4084, 0.8286], ["B", 0.0458, 0.635, 0.7403], ["O", 0.4527, 0.7838, 0.7816], ["B", 0.4375, 0.2214, 0.673], ["O", 0.0977, 0.204, 0.522], ["O", 0.0064, 0.7051, 0.9614], ["O", 0.0364, 0.7315, 0.5235], ["N", 0.8, 0.9698, 0.9479], ["N", 0.2648, 0.9411, 0.946], ["Ga", 0.1243, 0.8797, 0.4955], ["Ga", 0.474, 0.4336, 0.6321], ["Ga", 0.7794, 0.088, 0.902], ["B", 0.5916, 0.551, 0.936], ["Ga", 0.9567, 0.1051, 0.5277], ["O", 0.2389, 0.4028, 0.5237], ["O", 0.6759, 0.2692, 0.4515], ["B", 0.4, 0.5004, 0.7354], ["B", 0.7293, 0.6263, 0.6607], ["B", 0.9369, 0.4785, 0.5589], ["O", 0.4471, 0.391, 0.5246], ["N", 0.666, 0.9984, 0.6773], ["B", 0.822, 0.8541, 0.9325], ["O", 0.147, 0.666, 0.5791], ["O", 0.4626, 0.4029, 0.7408], ["Ga", 0.207, 0.0277, 0.9052], ["Ga", 0.4765, 0.1748, 0.8883], ["O", 0.2115, 0.8216, 0.5364], ["Ga", 0.8531, 0.3553, 0.4884], ["B", 0.2792, 0.9204, 0.7075], ["N", 0.0526, 0.634, 0.7817], ["O", 0.3929, 0.3873, 0.4315], ["B", 0.3313, 0.5787, 0.6703], ["O", 0.4353, 0.128, 0.6493], ["O", 0.2673, 0.2378, 0.4537], ["O", 0.8686, 0.0505, 0.6272], ["O", 0.4709, 0.2183, 0.4666], ["N", 0.886, 0.1885, 0.9351], ["Ga", 0.4996, 0.9985, 0.6714], ["Ga", 0.3907, 0.1037, 0.7503], ["O", 0.1451, 0.8413, 0.8068], ["B", 0.979, 0.4292, 0.7349], ["Ga", 0.0257, 0.1164, 0.8524], ["O", 0.7, 0.545, 0.9549], ["O", 0.3647, 0.2946, 0.9006], ["O", 0.4072, 0.3312, 0.6631], ["Ga", 0.7527, 0.371, 0.6926], ["O", 0.7441, 0.7247, 0.6442], ["O", 0.2761, 0.8094, 0.6926], ["B", 0.5262, 0.2964, 0.7389], ["N", 0.7049, 0.1893, 0.9765], ["O", 0.2396, 0.519, 0.958], ["Ga", 0.3313, 0.046, 0.8332], ["B", 0.9628, 0.1224, 0.7705], ["O", 0.5031, 0.9838, 0.5395], ["O", 0.8584, 0.5606, 0.5724], ["O", 0.1119, 0.8042, 0.4505], ["N", 0.8435, 0.2146, 0.5173], ["O", 0.8877, 0.9025, 0.4232], ["B", 0.6132, 0.7787, 0.9215], ["O", 0.3813, 0.0214, 0.8875], ["N", 0.6005, 0.1005, 0.4238], ["O", 0.9034, 0.997, 0.5615], ["O", 0.1344, 0.7392, 0.9089], ["O", 0.0791, 0.3921, 0.7545], ["N", 0.8367, 0.1145, 0.7726], ["O", 0.2687, 0.9881, 0.4938], ["O", 0.3757, 0.7368, 0.8905], ["Ga", 0.5819, 0.4222, 0.5506], ["B", 0.3839, 0.2875, 0.4525], ["O", 0.6502, 0.308, 0.7315], ["Ga", 0.1706, 0.5087, 0.7949], ["Ga", 0.6781, 0.8763, 0.6426], ["Ga", 0.9114, 0.6106, 0.816], ["O", 0.7021, 0.4578, 0.8579], ["B", 0.0106, 0.184, 0.9357], ["O", 0.0266, 0.0909, 0.7391], ["B", 0.6852, 0.3027, 0.6115], ["Ga", 0.3259, 0.3762, 0.853], ["O", 0.4942, 0.6343, 0.8438], ["O", 0.0786, 0.1358, 0.9059], ["O", 0.7165, 0.3703, 0.5269], ["B", 0.4848, 0.8863, 0.798], ["Ga", 0.1729, 0.1168, 0.4836], ["O", 0.6899, 0.7914, 0.4528], ["B", 0.1367, 0.6883, 0.4426], ["O", 0.7347, 0.235, 0.5804], ["O", 0.5023, 0.2255, 0.7743], ["Ga", 0.1559, 0.268, 0.7816], ["O", 0.5807, 0.9019, 0.8212], ["N", 0.0495, 0.598, 0.447], ["O", 0.219, 0.62, 0.6767], ["N", 0.4108, 0.9883, 0.7909], ["O", 0.8922, 0.3896, 0.4383], ["B", 0.609, 0.178, 0.9485], ["N", 0.7497, 0.9636, 0.8591], ["O", 0.3099, 0.5075, 0.8862], ["N", 0.9318, 0.8294, 0.9118], ["N", 0.6249, 0.1555, 0.9096], ["O", 0.1016, 0.7257, 0.721], ["B", 0.8405, 0.0007, 0.594], ["N", 0.715, 0.7968, 0.5244], ["N", 0.1972, 0.3678, 0.821], ["O", 0.4943, 0.1872, 0.9623], ["O", 0.5381, 0.595, 0.443], ["O", 0.8682, 0.457, 0.814], ["O", 0.0205, 0.7091, 0.8432], ["Ga", 0.092, 0.3619, 0.5361], ["B", 0.7635, 0.2665, 0.5437], ["Ga", 0.3717, 0.9, 0.5252], ["O", 0.3334, 0.5527, 0.7647], ["O", 0.8724, 0.156, 0.8604], ["N", 0.2325, 0.1507, 0.7537], ["O", 0.8115, 0.6525, 0.4886], ["B", 0.1483, 0.0746, 0.7368], ["O", 0.6078, 0.5865, 0.5458], ["B", 0.7416, 0.7541, 0.4876], ["Ga", 0.7964, 0.0717, 0.8213], ["Ga", 0.2967, 0.6356, 0.5932], ["N", 0.5788, 0.6474, 0.9064], ["N", 0.7251, 0.2764, 0.6496], ["B", 0.1324, 0.734, 0.5485], ["Ga", 0.6776, 0.6134, 0.86], ["N", 0.959, 0.4611, 0.5165], ["O", 0.2482, 0.6639, 0.4299], ["O", 0.3524, 0.5639, 0.546], ["N", 0.426, 0.1812, 0.8365], ["Ga", 0.2305, 0.6495, 0.8799], ["Ga", 0.5143, 0.7521, 0.4507], ["B", 0.1035, 0.9263, 0.8295], ["O", 0.1119, 0.103, 0.4277], ["N", 0.8758, 0.3605, 0.7278], ["Ga", 0.9744, 0.6097, 0.4936], ["N", 0.5219, 0.8246, 0.9504], ["O", 0.7281, 0.9358, 0.593], ["Ga", 0.7861, 0.2751, 0.7645], ["Ga", 0.4032, 0.8821, 0.9184], ["O", 0.4477, 0.7699, 0.4986], ["O", 0.9841, 0.9478, 0.8357], ["O", 0.3878, 0.9763, 0.7111], ["O", 0.0347, 0.0118, 0.4917], ["Ga", 0.3775, 0.6611, 0.804], ["B", 0.1954, 0.7195, 0.6973], ["B", 0.3448, 0.4479, 0.5314], ["N", 0.2245, 0.6491, 0.8261], ["N", 0.5101, 0.8608, 0.6379], ["B", 0.6383, 0.904, 0.8558], ["O", 0.7341, 0.7736, 0.9312], ["O", 0.0301, 0.1714, 0.801], ["N", 0.4271, 0.8613, 0.4219], ["N", 0.405, 0.7707, 0.5769], ["O", 0.1773, 0.9741, 0.7166], ["B", 0.815, 0.2464, 0.9621], ["O", 0.7244, 0.3075, 0.8116], ["O", 0.987, 0.5469, 0.7216], ["O", 0.4621, 0.3801, 0.8224]]}, "definitions": "The barrier for holes is the channel's valence edge less the insulator's, and that for electrons is the insulator's conduction edge less the channel's. By our own rule, the glass's valence edge passes over one filled level for every 20 anions, which in oxides usually puts it 0.2 to 0.7 eV under the highest, and with nitrogen can put it further. Its conduction edge passes over up to as many empty levels that are spread over fewer than ten atoms.", "run_times": ["r²SCAN and HSE06 on the channel's crystal in our DFT code (8 atoms): 44 s on 16 vCPUs (Intel Xeon).", "melt, quench and vibrations of the glass with PET-MAD, 6 runs (134 atoms): 4,200 to 6,665 s each on 4 vCPUs (AMD EPYC).", "r²SCAN relaxation of the glass in our DFT code, 6 runs (134 atoms): 223 to 1,014 s each on 16 vCPUs (AMD EPYC, Intel Xeon).", "levels of the glass in our DFT code, once with HSE06 and twice with dielectric-dependent PBE0, 6 runs (134 atoms): 351 to 719 s each on 16 vCPUs (AMD EPYC, Intel Xeon).", "melt and quench of the insulator on the channel with PET-MAD, 10 runs (268 atoms): 950 to 1,632 s each on 16 vCPUs (AMD EPYC, Intel Xeon).", "r²SCAN relaxation of the stack in our DFT code, 10 runs (268 atoms): 263 to 537 s each on 16 vCPUs (AMD EPYC, Intel Xeon)."]}